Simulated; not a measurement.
{"formula": "BaBe(AsO4)F", "space_group": "Cc", "property": "Bader charges", "method": {"name": "r²SCAN, with Bader's analysis of the density", "program": "our DFT code", "known_error": "In our tests on over 100 crystals, our DFT code's and VASP's mean charges of an element differed by 0.01 e in the median, and by about 0.3 e at most, in perchlorates, where our DFT code's match a calculation with all the electrons."}, "notes": ["Sites are numbered by element in the order of the structure's list, and are given only where an element's atoms differ by 0.05 e or more.", "A Bader charge is not an oxidation state: in a salt it's usually smaller, and in an alloy it also counts how the atoms share the space.", "Our own script averages the atoms' charges, and gives any maximum of the density on a bond between two like atoms of a non-metal or metalloid to those atoms.", "The remaining notes are on the crystal's structure and ground state.", "The gap in r²SCAN is typically 20 to 30% too narrow, by our tests."], "structure": {"cell": {"a": 7.017, "b": 7.029, "c": 9.272, "beta": 111.22}, "sites": [["Ba", "4a", 0, 0.1254, 0], ["Be", "4a", 0.0918, 0.3751, 0.661], ["As", "4a", 0.4336, 0.134, 0.8329], ["O", "4a", 0.0229, 0.4176, 0.8065], ["O", "4a", 0.1001, 0.1954, 0.336], ["O", "4a", 0.2068, 0.1704, 0.6872], ["O", "4a", 0.3923, 0.1302, 0.002], ["F", "4a", 0.2382, 0.4661, 0.1447]], "relaxed_in": "r²SCAN", "starting_structure": "a calculated one from the Open Quantum Materials Database"}, "values": {"mean_charges_e": {"Ba": 1.72, "Be": 1.77, "As": 2.82, "O": -1.35, "F": -0.9}, "charges_of_unlike_sites_e": {"O1": -1.38, "O2": -1.27, "O3": -1.38, "O4": -1.38}, "mean_basin_volumes_Å3": {"Ba": 24.4, "Be": 1.3, "As": 7.4, "O": 14.8, "F": 14.4}}, "ground_state": {"method": "r²SCAN", "program": "our DFT code", "energy_above_hull_meV_per_atom": 0, "magnetic_order": "none"}, "run_times": {"this_property": ["Our DFT code, r²SCAN single point with Bader charges (16 atoms, 192 k-points): 15 s on 16 vCPUs (Intel Xeon)."]}}